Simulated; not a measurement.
{"formula": "KBr", "space_group": "Fm-3m", "property": "relaxed structure and ground state", "method": {"name": "AM05", "program": "VASP 6.6.1", "in_general": "The crystal is relaxed with density functional theory in VASP, a plane-wave PAW code, using AM05, a GGA functional, with spin. DFT starts from a learned potential's guess (PET-MAD or PET-OMat) where that lies near the starting structure, and from the starting structure too where the guess goes far. A few collinear magnetic orders are tried wherever a moment survives, and the relaxation keeps the starting symmetry unless such an order lowers it. All this is at 0 K, for perfectly ordered crystals, without zero-point energy, spin–orbit coupling, a Hubbard U or long-range dispersion forces. VASP gives the energies, forces and stresses, and our own optimiser moves the atoms and the cell, with the stress corrected for the finite cutoff."}, "values": {"volume_Å3_per_atom": 37.02, "density_g_per_cm3": 2.67, "formation_energy_eV_per_atom": -1.727, "band_gap_eV": 4.42, "least_direct_gap_eV": 4.42, "magnetic_order": "none"}, "structure": {"cell": {"a": 6.666}, "sites": [["K", "4a", 0, 0, 0], ["Br", "4b", 0.5, 0.5, 0.5]], "relaxed_in": "AM05", "starting_structure": "a measured one from the Crystallography Open Database", "before_relaxation": {"space_group": "Fm-3m", "cell": {"a": 6.585}, "sites": [["K", "4a", 0, 0, 0], ["Br", "4b", 0.5, 0.5, 0.5]]}}, "measured": ["Measured at an unlisted temperature: a = 6.600 Å (Wyckoff, Crystal Structures, volume 1, 1963; COD 9008650). The relaxed volume is 3.0% larger.", "The calculation began from the structure of COD 9009734 (the Crystallography Open Database).", "That cell is probably in kX units, and so 0.2% too short, which makes its volume 0.6% too small."], "notes_on_the_results": {"notes": ["Relaxed KBr: space group Fm-3m, 2 atoms in the primitive cell, 37.02 Å³ per atom, 2.67 g/cm³", "Neighbours: K has 6 Br at 3.33 Å [KBr₆ octahedron]. Br has 6 K at 3.33 Å.", "Formation energy: −1.727 eV per atom, from bcc K (space group Im-3m) and solid Br₂ (space group Cmce).", "Magnetism: no moments survive from a start with parallel spins.", "Band gap (AM05): 4.42 eV, direct, at Γ."]}, "run_times": {"this_calculation": ["VASP, AM05 single point (2 atoms, 4×4×4 k-mesh, spin-polarised, light settings): 9 s on 16 vCPUs (AMD EPYC).", "The learned potential PET-OMat, finite-difference Hessian to precondition DFT's relaxation, 2 runs (2 atoms): 6 to 9 s each on 4 vCPUs (AMD EPYC).", "VASP, AM05 relaxation, 2 runs (2 atoms, 3 steps): 19 s (4×4×4 k-mesh) and 47 s (7×7×7 k-mesh) on 16 vCPUs (AMD EPYC).", "VASP, AM05 single point with band energies (2 atoms, 5×5×5 k-mesh, bands at 49 k-points): 13 s on 16 vCPUs (AMD EPYC).", "Together these used 24 vCPU-minutes."]}}